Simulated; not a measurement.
{"formula": "HfO2", "space_group": "Pca2_1", "property": "band gap under pressure", "method": {"name": "r²SCAN, from cells of slightly less and more volume with the shape and atoms relaxed, at 0 K", "program": "dft", "known_error": "In our tests of r²SCAN on nine mostly stiff crystals without moments, the gap's dE/d ln V was on average 1.0 eV from the measured one and its dE/dP 7 meV per GPa, though a soft crystal's error per GPa can be many times that."}, "notes": ["The slopes leave out spin–orbit coupling, which can change them.", "The remaining notes are on the crystal's structure and ground state.", "The gap in r²SCAN is typically 20 to 30% too narrow, by our tests."], "caution": "Some of these results are doubtful; see the notes after them.", "values": {"gap_slope_with_pressure_meV_per_GPa": null, "gap_slope_with_log_volume_eV": null, "least_direct_gap_slope_with_log_volume_eV": null, "hydrostatic_bulk_modulus_GPa": 222}, "measured": ["Measured on HfO2 (PbCl2 type, Pnma): bulk modulus 340 GPa."], "structure": {"cell": {"a": 5.247, "b": 5.03, "c": 5.059}, "sites": [["Hf", "4a", 0.0325, 0.233, 0], ["O", "4a", 0.133, 0.43, 0.3604], ["O", "4a", 0.2321, 0.9612, 0.7499]], "relaxed_in": "r²SCAN", "starting_structure": "a calculated one from the Materials Project"}, "ground_state": {"method": "r²SCAN", "program": "dft", "energy_above_hull_meV_per_atom": 20, "band_gap_eV": 4.94, "band_gap_with_spin_orbit_eV": 4.9, "magnetic_order": "none"}, "notes_on_the_results": {"notes": ["With 2% less and more volume (steps of 0.02 in ln V), and the shape and atoms relaxed, the pressure changes by +4.68 and −4.21 GPa, which is a bulk modulus of 222 GPa. Each 1% of volume changes a by 0.36%, b by 0.29% and c by 0.35%.", "The r²SCAN gap changes by +58 meV when squeezed and by −36 meV when stretched. Those make no single slope. The squeezed side alone gives a dE/d ln V of −2.92 eV and the stretched side −1.80, and neither counts as a result.", "The least direct gap changes by +34 meV when squeezed and by −25 meV when stretched. Those make no single slope. The squeezed side alone gives a dE/d ln V of −1.69 eV and the stretched side −1.27, and neither counts as a result.", "The remaining notes are on the crystal's structure and ground state.", "The crystal lies 20 meV per atom above another structure of this formula, a measured one (COD 1528988) in space group P2_1/c."]}, "run_times": {"this_property": ["r²SCAN relaxation in a fixed cell, 8 runs (12 atoms, 300 k-points): from 30 s (3 steps) to 89 s (6 steps) on 16 vCPUs, summing to 6.4 min.", "r²SCAN single point with band energies, 3 runs (12 atoms, bands at 38 k-points): from 21 s (72 k-points) to 24 s (96 k-points) on 4 vCPUs (AMD EPYC), summing to 67 s.", "Together these used 1.8 vCPU-hours."]}}